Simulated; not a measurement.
{"formula": "C16H22CuN4O10", "space_group": "P-1", "property": "Bader charges", "method": {"name": "r²SCAN+rVV10, with Bader's analysis of the density", "program": "our DFT code", "known_error": "In our tests on over 100 crystals, our DFT code's and VASP's mean charges of an element differed by 0.01 e in the median, and by about 0.3 e at most, in perchlorates, where our DFT code's match a calculation with all the electrons."}, "notes": ["Sites are numbered by element in the order of the structure's list, and are given only where an element's atoms differ by 0.05 e or more.", "A Bader charge is not an oxidation state: in a salt it's usually smaller, and in an alloy it also counts how the atoms share the space.", "Our own script averages the atoms' charges, and gives any maximum of the density on a bond between two like atoms of a non-metal or metalloid to those atoms.", "The remaining notes are on the crystal's structure and ground state.", "r²SCAN binds monovalent Cu in oxides too weakly against divalent Cu and the metal, by about 0.1 eV for each Cu atom in our test against measurement. So it makes Cu₂O unstable against CuO and Cu, though the real one is stable.", "Without a U, the gap in r²SCAN+rVV10 of a compound with moments on an open d shell can be several times too narrow.", "r²SCAN+rVV10 can choose the wrong magnetic order, or give one to a crystal that really has none."], "caution": "The crystal's structure or ground state is in some doubt; see the notes after the results.", "values": {"mean_charges_e": {"N": -1.35, "H": 0.31, "Cu": 1.28, "C": 0.62, "O": -1.25}, "charges_of_unlike_sites_e": {"H1": 0.1, "H2": 0.14, "H3": 0.09, "H4": 0.54, "H5": 0.11, "H6": 0.13, "H7": 0.5, "H8": 0.5, "H9": 0.61, "H10": 0.07, "H11": 0.62, "C1": 1.74, "C2": 0.45, "C3": 0.02, "C4": -0.05, "C5": -0.04, "C6": 0.01, "C7": 1.1, "C8": 1.71}, "mean_basin_volumes_Å3": {"N": 14.2, "H": 4.1, "Cu": 10.0, "C": 8.6, "O": 15.7}}, "structure": {"cell": {"a": 6.793, "b": 7.878, "c": 9.432, "alpha": 96.72, "beta": 108.7, "gamma": 104.4}, "sites": [["N", "2i", 0.2378, 0.1586, 0.6778], ["N", "2i", 0.277, 0.9276, 0.5264], ["H", "2i", 0.0791, 0.6003, 0.9154], ["H", "2i", 0.2051, 0.3566, 0.8216], ["H", "2i", 0.2054, 0.5663, 0.6379], ["H", "2i", 0.2252, 0.0772, 0.7558], ["H", "2i", 0.2362, 0.4557, 0.3881], ["H", "2i", 0.2717, 0.151, 0.3316], ["H", "2i", 0.3107, 0.8701, 0.6191], ["H", "2i", 0.2783, 0.8674, 0.4256], ["H", "2i", 0.3042, 0.4435, 0.1643], ["H", "2i", 0.36, 0.6318, 0.0047], ["H", "2i", 0.4058, 0.2892, 0.1374], ["Cu", "1a", 0, 0, 0], ["C", "2i", 0.214, 0.7585, 0.1395], ["C", "2i", 0.2201, 0.3239, 0.7116], ["C", "2i", 0.2191, 0.4341, 0.6099], ["C", "2i", 0.236, 0.7003, 0.9872], ["C", "2i", 0.2368, 0.3702, 0.4705], ["C", "2i", 0.2574, 0.2025, 0.4379], ["C", "2i", 0.259, 0.0927, 0.5459], ["C", "2i", 0.2765, 0.8388, 0.8939], ["O", "2i", 0.1419, 0.8902, 0.1602], ["O", "2i", 0.1796, 0.9591, 0.8864], ["O", "2i", 0.2645, 0.6705, 0.2399], ["O", "2i", 0.2758, 0.3278, 0.0994], ["O", "2i", 0.3968, 0.8287, 0.8194]], "relaxed_in": "r²SCAN+rVV10", "starting_structure": "a measured one from the Crystallography Open Database"}, "ground_state": {"method": "r²SCAN+rVV10", "program": "our DFT code", "energy_above_hull_meV_per_atom": 146, "magnetic_order": "ferromagnetic", "kind_of_order_is_decided_in_this_method": false}, "notes_on_the_results": {"notes": ["The remaining notes are on the crystal's structure and ground state.", "The magnetic order is undecided, since the lowest states are too close to rank with confidence."]}, "run_times": {"this_property": ["Our DFT code, r²SCAN+rVV10 single point with Bader charges (53 atoms, 96 k-points, spin-polarised): 96 s on 16 vCPUs (AMD EPYC)."]}}